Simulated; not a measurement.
{"formula": "Ca2InSnN", "space_group": "P4/mmm", "property": "optical response and colour of a metal", "method": {"name": "r²SCAN", "program": "dft", "known_error": "In our tests on 21 metals, its reflectance near 633 nm missed the measured one by 4 percentage points in the median, but by 19 to 28 in copper, TiN and AuAl₂, and in an earlier test by 38 in VN."}, "notes": ["The spectrum is that of independent particles, without local fields or spin–orbit coupling. The free electrons' damping isn't calculated, but taken as 0.1 eV. The transitions between bands are smeared by 0.1 eV, and their lifetimes, which would smooth peaks and dips, are left out.", "A reflectance is a flat surface's at normal incidence, and the colour is that of its mirror reflection in daylight. They and ε are means over polarisations. The film is free-standing and has that mean ε, and the sunlight is AM1.5G. The sphere is far smaller than the wavelength, and a value for a range is a mean over photon energy.", "The lowest plasmon is taken as the first energy at which ε₁ rises through zero with an ε₂ under 2, or under 5 if that zero is sharp. The strongest peak of energy loss can lie far higher. Over 8 eV ε₁ often grazes zero, so the plasmon can be many eV wide, and another zero could have counted. Its energy hasn't been tested against measurement."], "values": {"unscreened_plasma_energy_of_free_electrons_eV": 3.79, "least_unscreened_plasma_energy_over_polarisations_eV": 3.61, "polarisation_of_plasmon_and_onset": "along c", "lowest_plasmon_eV": 11.44, "interband_onset_eV": null, "reflectance_percent": {"450 nm": 52, "550 nm": 59, "633 nm": 56, "650 nm": 56}, "permittivity_at_633_nm": {"ε1": -0.8, "ε2": 23}, "interband_ε2": {"0.5 eV": 12, "0.75 eV": 12, "1 eV": 12, "1.25 eV": 15, "1.5 eV": 19, "2 eV": 22, "3 eV": 8.7, "5 eV": 6.2}, "plasmonic_quality_−ε1/ε2_at_633_nm": 0.03, "colour_CIELAB": {"L*": 80, "a*": -3, "b*": 5, "C*": 6}, "sunlight_absorbed_by_an_opaque_piece_percent": 48, "daylight_through_a_10_nm_film_percent": 24, "width_of_hyperbolic_range_eV": 0.0, "absorption_of_a_small_sphere_in_water_um2_per_um3": {"400 to 700 nm": 19, "700 to 1350 nm": 5.8}, "mean_interband_ε2_from_800_to_2500_nm": 14}, "structure": {"cell": {"a": 4.824, "c": 4.672}, "sites": [["Ca", "2e", 0, 0.5, 0.5], ["In", "1a", 0, 0, 0], ["Sn", "1c", 0.5, 0.5, 0], ["N", "1b", 0, 0, 0.5]], "relaxed_in": "r²SCAN", "starting_structure": "a calculated one from the Alexandria database"}, "ground_state": {"method": "r²SCAN", "program": "dft", "energy_above_hull_meV_per_atom": 86, "magnetic_order": "none"}, "notes_on_the_results": {"notes": ["The free electrons' plasma energy is 3.79 eV (3.6 across c and 4.1 along c). The plasmon is given for light polarised along c, where the crystal conducts best. That polarisation's ε₁ first rises through zero at 1.23 eV, but with an ε₂ of 11 that is too damped to count as a plasmon. The lowest zero that is sharp, or has little loss, is the plasmon at 11.44 eV. By axis, the lowest plasmons are: 7.96 eV (a zero at 0.81 eV is too damped) across c and none under 8 eV (a zero at 1.23 eV is too damped) along c.", "Up to 8 eV, the mean ε₂ of the transitions between bands has local peaks of 25 at 1.8 eV and 9.5 at 4.4 eV. For light polarised along c, the ε₂ of the transitions between bands is already over 1 at 0.3 eV, the lowest energy that is looked at, so no onset is given. A clear window, in which it stays under 1 just above the plasmon, is looked for only where the plasmon lies under 5 eV.", "At 633 nm, by axis, ε is −4.7 + 26i across c and 7.1 + 17i along c. Depending on the polarisation, it reflects 61% across c and 46% along c, a contrast of 15 points.", "Between 0.5 and 5 eV, a small sphere of it in water absorbs with its most prominent peak at 3.51 eV, where its cross-section for each volume is 55 μm² per μm³ and ε is −1.9 + 5.1i for the polarisation that absorbs most. By 5 eV that cross-section has risen further, to 88. The sphere's plasmon needs ε₁ near −3.5 and a small ε₂.", "From 1.84 eV to 2.39 eV, ε₁ is negative for one polarisation and positive for another, and that is the widest of several such stretches. But to count as hyperbolic it has to be larger in size than ε₂ in both, and no such range is 0.05 eV wide. Within that stretch it comes nearest at 2.10 eV, where ε is −6.5 + 22i across c and 5.4 + 18i along c."]}, "run_times": {"this_property": ["r²SCAN single point with independent-particle optics (5 atoms, 588 k-points, 294-point k-mesh for the optics, 69 bands, k·p interpolation between the k-points): 35 s on 4 vCPUs (Intel Xeon)."]}}